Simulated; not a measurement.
{"formula": "MgZrTi2C", "space_group": "P4/mmm", "property": "optical response and colour of a metal", "method": {"name": "r²SCAN", "program": "dft", "known_error": "In our tests on 21 metals, its reflectance near 633 nm missed the measured one by 4 percentage points in the median, but by 19 to 28 in copper, TiN and AuAl₂, and in an earlier test by 38 in VN."}, "notes": ["The spectrum is that of independent particles, without local fields or spin–orbit coupling. The free electrons' damping isn't calculated, but taken as 0.1 eV. The transitions between bands are smeared by 0.1 eV, and their lifetimes, which would smooth peaks and dips, are left out.", "A reflectance is a flat surface's at normal incidence, and the colour is that of its mirror reflection in daylight. They and ε are means over polarisations. The film is free-standing and has that mean ε, and the sunlight is AM1.5G. The sphere is far smaller than the wavelength, and a value for a range is a mean over photon energy. The dip is the lowest clear local minimum from 390 to 750 nm, and its place is only rough.", "These are the figures of the magnetic order that is given, and can change much with that order. The plasma energy and colour can be far off if the moments are false. Its magnetic order, with its orbitals, has less symmetry than the structure, and so adds to any difference between polarisations. Domains, or warmth, would average that part out.", "The lowest plasmon is taken as the first energy at which ε₁ rises through zero with an ε₂ under 2, or under 5 if that zero is sharp. The strongest peak of energy loss can lie far higher. Over 8 eV ε₁ often grazes zero, so the plasmon can be many eV wide, and another zero could have counted. Its energy hasn't been tested against measurement."], "caution": "The crystal's structure or ground state is in some doubt; see the notes after the results.", "values": {"unscreened_plasma_energy_of_free_electrons_eV": 1.99, "polarisation_of_plasmon_and_onset": "along c", "lowest_plasmon_eV": 9.09, "interband_onset_eV": null, "reflectance_percent": {"450 nm": 50, "550 nm": 47, "633 nm": 52, "650 nm": 52}, "permittivity_at_633_nm": {"ε1": 3.0, "ε2": 20}, "dip_in_reflectance": {"wavelength_nm": 530, "reflectance_percent": 47}, "interband_ε2": {"0.5 eV": 33, "0.75 eV": 23, "1 eV": 28, "1.25 eV": 23, "1.5 eV": 22, "2 eV": 20, "3 eV": 14, "5 eV": 7.7}, "colour_CIELAB": {"L*": 75, "a*": 4, "b*": -1, "C*": 4}, "sunlight_absorbed_by_an_opaque_piece_percent": 48, "daylight_through_a_10_nm_film_percent": 26, "width_of_hyperbolic_range_eV": null, "absorption_of_a_small_sphere_in_water_um2_per_um3": {"400 to 700 nm": 15, "700 to 1350 nm": 5.0}, "mean_interband_ε2_from_800_to_2500_nm": 25}, "structure": {"cell": {"a": 4.282, "c": 4.556}, "sites": [["Mg", "1a", 0, 0, 0], ["Zr", "1c", 0.5, 0.5, 0], ["Ti", "2e", 0, 0.5, 0.5], ["C", "1d", 0.5, 0.5, 0.5]], "relaxed_in": "r²SCAN", "starting_structure": "a calculated one from the Alexandria database"}, "ground_state": {"method": "r²SCAN", "program": "dft", "energy_above_hull_meV_per_atom": 88, "magnetic_order": "antiferromagnetic"}, "notes_on_the_results": {"notes": ["The free electrons' plasma energy is 1.99 eV (1.9 across c and 2.2 along c). The plasmon is given for light polarised along c, where the crystal conducts best. That polarisation's ε₁ first rises through zero at 0.65 eV, but with an ε₂ of 24 that is too damped to count as a plasmon. The lowest zero that is sharp, or has little loss, is the plasmon at 9.09 eV.", "Up to 8 eV, the mean ε₂ of the transitions between bands has a local peak of 9.0 at 6.0 eV. For light polarised along c, the ε₂ of the transitions between bands is already over 1 at 0.3 eV, the lowest energy that is looked at, so no onset is given. A clear window, in which it stays under 1 just above the plasmon, is looked for only where the plasmon lies under 5 eV.", "At 633 nm, by axis, ε is 5.3 + 23i across c and −1.6 + 16i along c.", "Between 0.5 and 5 eV, a small sphere of it in water absorbs with its most prominent peak at 3.71 eV, where its cross-section for each volume is 51 μm² per μm³ and ε is −2.8 + 6.9i for the polarisation that absorbs most. The sphere's plasmon needs ε₁ near −3.5 and a small ε₂.", "From 5.60 eV to 6.18 eV, ε₁ is negative for one polarisation and positive for another, and that is the widest of several such stretches. But to count as hyperbolic it has to be larger in size than ε₂ in both, and no such range is 0.05 eV wide. Within that stretch it comes nearest at 6.01 eV, where ε is −1.4 + 8.7i across c and 1.5 + 9.5i along c.", "The order of its spins splits polarisations that the structure makes alike, so its contrast between polarisations and any hyperbolic range may owe something to that order, and aren't given as values.", "The remaining notes are on the crystal's structure and ground state.", "Only some starts reach its moments, and DFT often gives such a metal moments that the real one lacks, so this one's may not be real.", "In its magnetic order, a distortion strains the crystal by up to 0.2%, which is averaged out in the structure that is given."]}, "run_times": {"this_property": ["r²SCAN single point with independent-particle optics (10 atoms, 8×8×8 k-mesh, 132 bands, k·p interpolation between the k-points, spin-polarised): 1.7 min on 16 vCPUs (Intel Xeon)."]}}